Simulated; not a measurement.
{"formula": "BaGa2Ge2", "space_group": "P-3m1", "property": "band gap", "method": {"name": "HSE06, without phonons or spin–orbit coupling", "program": "dft", "known_error": "In our tests HSE06 closed several narrow gaps, of up to 0.3 eV, and an optical one of 0.75 eV. A zero can also be false where the real crystal has a lower symmetry."}, "caution": "The crystal's structure or ground state is in some doubt; see the notes after the results.", "structure": {"cell": {"a": 4.307, "c": 7.74}, "sites": [["Ba", "1a", 0, 0, 0], ["Ga", "2d", "1/3", "2/3", 0.3683], ["Ge", "2d", "1/3", "2/3", 0.7143]], "relaxed_in": "r²SCAN", "starting_structure": "a guess, made by putting other elements into a known structure and scaling its cell"}, "values": {"band_gap_eV": 0.0}, "ground_state": {"method": "r²SCAN", "program": "dft", "energy_above_hull_meV_per_atom": 93, "band_gap_eV": 0.0, "magnetic_order": "none"}, "notes_on_the_results": {"notes": ["The valence and conduction bands overlap, by at least 0.65 eV.", "The remaining notes are on the crystal's structure and ground state.", "The crystal lies 93 meV per atom above another structure of this formula, one built by analogy with a form of BaAl₂Ge₂, in space group Pnma."]}, "run_times": {"this_property": ["HSE06 single point with band energies (5 atoms, 196 k-points, bands at 6 k-points): 29 s on 16 vCPUs (AMD EPYC)."]}}